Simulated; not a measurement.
{"formula": "K3SbO3", "space_group": "P2_13", "property": "Bader charges", "method": {"name": "r²SCAN, with Bader's analysis of the density", "program": "our DFT code", "known_error": "In our tests on over 100 crystals, our DFT code's and VASP's mean charges of an element differed by 0.01 e in the median, and by about 0.3 e at most, in perchlorates, where our DFT code's match a calculation with all the electrons."}, "notes": ["A Bader charge is not an oxidation state: in a salt it's usually smaller, and in an alloy it also counts how the atoms share the space.", "Our own script averages the atoms' charges, and gives any maximum of the density on a bond between two like atoms of a non-metal or metalloid to those atoms.", "The values leave out spin–orbit coupling.", "The remaining notes are on the crystal's structure and ground state.", "The gap in r²SCAN is typically 20 to 30% too narrow, by our tests."], "values": {"mean_charges_e": {"K": 0.83, "Sb": 1.62, "O": -1.37}, "mean_basin_volumes_Å3": {"K": 20.5, "Sb": 28.0, "O": 18.8}}, "structure": {"cell": {"a": 8.36}, "sites": [["K", "4a", 0.0238, 0.0238, 0.0238], ["K", "4a", 0.284, 0.284, 0.284], ["K", "4a", 0.7893, 0.7893, 0.7893], ["Sb", "4a", 0.5141, 0.5141, 0.5141], ["O", "12b", 0.0054, 0.2138, 0.4416]], "relaxed_in": "r²SCAN", "starting_structure": "a measured one from the Crystallography Open Database"}, "ground_state": {"method": "r²SCAN", "program": "our DFT code", "energy_above_hull_meV_per_atom": 0, "magnetic_order": "none"}, "notes_on_the_results": {"notes": ["The remaining notes are on the crystal's structure and ground state.", "An estimate puts this formula's other structure higher. It rests on a stored DFT result in our DFT code's r²SCAN+rVV10, shifted by a fit to the scale of our DFT code's r²SCAN. Only the shift depends on a structure that a learned potential relaxed."]}, "run_times": {"this_property": ["Our DFT code, r²SCAN single point with Bader charges (28 atoms, 5×5×5 k-mesh): 15 s on 16 vCPUs (AMD EPYC)."]}}